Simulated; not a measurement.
{"formula": "CsPdPaSe3", "space_group": "P2_1/m", "property": "band gap", "method": {"name": "HSE06, without phonons or spin–orbit coupling", "program": "dft", "known_error": "In our three tests on gaps that end in an empty f level, HSE06 without spin–orbit coupling lay 0 to 1.1 eV above the measured optical gap."}, "notes": ["Spin–orbit coupling, which is left out, splits the 5f bands of protactinium, and may change this gap markedly.", "HSE06 with spin–orbit coupling isn't set up here for magnets.", "The remaining notes are on the crystal's structure and ground state.", "Few compounds of Pa have been made, so a missing competing phase is likelier than usual.", "r²SCAN puts the filled 5f levels of protactinium too high and the empty ones too low, which can close a gap, and then makes its magnetic order unreliable."], "caution": "Some of these results are doubtful; see the notes after them.", "structure": {"cell": {"a": 9.259, "b": 4.135, "c": 10.215, "beta": 114.48}, "sites": [["Cs", "2e", 0.2362, 0.25, 0.269], ["Pd", "2e", 0.0923, 0.25, 0.6132], ["Pa", "2e", 0.7006, 0.25, 0.1701], ["Se", "2e", 0.1148, 0.25, 0.8712], ["Se", "2e", 0.53, 0.25, 0.8599], ["Se", "2e", 0.7811, 0.25, 0.4559]], "relaxed_in": "r²SCAN+rVV10", "starting_structure": "a calculated one from the Alexandria database"}, "values": {"band_gap_eV": 0.27, "gap_type": "direct", "valence_top_at": "Γ", "conduction_bottom_at": "Γ", "least_direct_gap_eV": 0.27, "band_gap_with_spin_orbit_eV": null}, "ground_state": {"method": "r²SCAN+rVV10", "program": "dft", "energy_above_hull_meV_per_atom": 30, "band_gap_eV": 0.0, "band_gap_with_spin_orbit_eV": 0.0, "magnetic_order": "ferromagnetic", "kind_of_order_is_decided_in_this_method": false}, "notes_on_the_results": {"notes": ["HSE06 loses the moments that r²SCAN+rVV10 has, so its result is for a state without any.", "The remaining notes are on the crystal's structure and ground state.", "The magnetic order is undecided, since the lowest states are too close to rank with confidence. DFT often gives a metal weak moments that the real one lacks, so this one's may not be real.", "Spin–orbit coupling takes the ground state's density of states at the Fermi level from 0.40 to 0.52 per eV per atom.", "Spin–orbit coupling takes the ground state's largest spin moment from 0.16 to 0.11 μB."]}, "run_times": {"this_property": ["HSE06 single point with band energies, 2 runs (12 atoms, 48 k-points, spin-polarised): 14 min (bands at 5 k-points) and 21 min (bands at 6 k-points) on 16 vCPUs (Intel Xeon).", "HSE06 single point with band energies (12 atoms, 48 k-points, bands at 6 k-points, spin-polarised): 8.2 min on 32 vCPUs (Intel Xeon).", "PBEsol+U single point, 3 runs (12 atoms, 12 k-points, spin-polarised): 21 s to 2.9 min each on 4 vCPUs (Intel Xeon), summing to 4.7 min.", "PBEsol+U search for the lowest filling of the orbitals (12 atoms, 12 k-points, spin-polarised, light settings): 2.8 min on 4 vCPUs (Intel Xeon).", "Together these used 14 vCPU-hours."]}}